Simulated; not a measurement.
{"property": "capture of carriers at a defect's level", "host": "monoclinic HfO₂", "formula": "HfO2", "space_group": "P2_1/c", "defect": "Nb on a site of Hf next to an interstitial N", "symbol": "Nb_Hf–N_i", "level": "(-1/-2)", "method": "Every value is calculated by DFT, and not measured, in our plane-wave PAW DFT code. Each is under its method's name: the screened hybrid HSE06; DD-r²SCAN, which is r²SCAN with a share of 1/ε∞ = 0.22 of unscreened exact exchange; the middle-range hybrid HISS; or plain r²SCAN, whose gap is too narrow. The cell has 144 sites, on r²SCAN's lattice, with one mean-value k-point and smooth cutoffs centred on 510 eV (HSE06 and HISS) and 540 eV (DD-r²SCAN and r²SCAN). Each charge's start came from a search of many sites, shapes and spins in r²SCAN and HSE06, on an earlier build. HSE06 relaxed those starts. To find two states that a downhill path joins, one charge's structure is then given the other charge and relaxed. Each method relaxed both states at those spins, and followed each along the line through the minima, with closed shells kept unpolarised. Lower electronic states were searched for at both minima's structures, and not at the other points. The points take a looser SCF tolerance than the default, which moved a test's energy by under 0.2 meV. Where the carrier leaves its orbital on the defect, the difference of the two curves is extended as a straight line. Levels have Kumagai and Oba's correction (Phys. Rev. B 89, 195205), and count from that method's own band edges. The ions beyond the cell are added, as a second vibration that a point charge displaces, to the relaxation energies, Huang–Rhys factors, light, barriers and cross-sections. Cross-sections follow Alkauskas, Yan and Van de Walle (Phys. Rev. B 90, 075202), on each method's anharmonic curves. All take HSE06's electron–phonon coupling with the bands within 26 meV of the edge, uncorrected for the cell's charge, and a point charge's Sommerfeld factor at HSE06's harmonic mean mass. That analysis is by our own code. There is no spin–orbit coupling, dispersion term, vibrational entropy or narrowing of the gap by vibrations.", "lab_check": {"result": "This kind missed most of the marks that were set before it was compared with measurements. Only its levels passed. The figures are HSE06's, mostly for Si, Ge and GaN, and no gate oxide or silicon nitride was checked.", "levels": "Passed in HSE06 and DD-r²SCAN, and missed in the other two. 55 of 57 were found, and missed by 0.13 eV on average (10% of the gap), and by up to 0.67. DD-r²SCAN's missed by 0.13, HISS's by 0.18 and r²SCAN's by 0.28. Differences within a host missed by 0.14 eV, which is 90% of their mean size, though those over 0.2 eV had the right sign in 93% of pairs. The only three in oxides (Ga₂O₃ and ZnO) were all about 0.4 eV too shallow (34 to 71% of their depth). HSE06's gaps of GaN and AlN are 8% too narrow, and the other hybrids' 5 to 16% too wide. Oxides' gaps may be further off.", "relaxation_energies": "Missed. 20 were too large by 0.17 eV on average (53% of the measured mean), as an offset and not a factor, and the other hybrids' were larger still. In GaN about 0.07 eV of that comes from how the measured ones are defined. Changes within a host were good to 28%, and those over 0.1 eV had the right sign in 96% of pairs. Ten phonon energies were 37% too low, largely as they leave out the ions beyond the cell.", "light": "Missed. All 16 energies were too low, by 0.45 eV on average (17%; DD-r²SCAN's missed by 12% and HISS's by 11%) and by up to 1.3 in ZnO, though changes over 0.2 eV within a host all had the right sign. Ten widths in GaN were within 11% on average, but their order was unreliable.", "cross_sections": "Missed badly. 30 of 44 got a value. The 16 that release under three times their relaxation energy were off by a median factor of 10, and by up to 10⁵. The other 14 were off by a median factor of about 6,000, and by up to 10¹⁰ or more, nearly all too low, as were all 7 at attractive centres.", "barriers": "Missed. The cross-sections' own had a value for only 11, which missed by 0.02 eV on average, or as much as their size. Of the 16 classical barriers on the curves, 8 were under 0.1 eV, and the rest were 0.12 to 2.3 eV. So a high barrier or a small cross-section here doesn't show that the real capture is slow."}, "known_error": "A random sample, of 69 levels of 25 defects, was repeated in HSE06 in a cell about twice as large, at one k-point. In gaps over 2 eV the levels moved by 0.3% of the gap on average, the relaxation energies by 1.5% of their mean and the barriers by 5% of theirs. In narrower gaps those were 1.3%, 7% and 27%, the last mostly in a few cases. Cross-sections typically moved under twofold, but at worst by over 10⁵ (in Ge). By the later, fuller set of those repeats, about one in nine distances between the minima, and one in seven Huang–Rhys factors, moved by 10% or more. Searching 26 crossings in all coordinates changed their barriers by about 20% of their mean, and lowered 5 by over 0.1 eV. In a small cell, VASP's HSE06 repeated 172 sums of the two relaxation energies to 0.3% of their mean in the wider gaps, and to 0.5% in the narrower. In one more it ended in another electronic state, and was 55% higher. A barrier that rests on an extended curve is rough. Searching 61 defects again, with three times the random moves, found a lower state at 7 of their 183 stable charges (4%).", "definitions": "Q is the mass-weighted distance along the straight line from the higher charge's minimum (x = 0) to the lower's (x = 1). A charge's relaxation energy is its energy at the other's structure above its own minimum. Its phonon energy is from the cell's curvature along Q about that minimum, and its Huang–Rhys factor counts the phonons in its relaxation. A barrier on the curves is the least classical energy at which the two states meet, with the carrier at its band's edge. Tunnelling or a crossing off the line can make a real activation energy far lower, and a repulsive centre's field adds to it. Marcus's is (released − λ)²/4λ, for the mean relaxation energy λ, where the two are within twofold. A capture is inverted if it releases more than the final charge's relaxation energy. Light's energies are vertical ones, between the level and that band's edge. They're given where they lie in the gap and both charges keep the carrier on the defect, and don't show that it glows. A width is at half height, for a Gaussian. It takes one vibration along the line for all those in the cell, and so is narrower than they would give wherever soft and stiff ones both take part. A cross-section is for direct capture by many phonons alone, into one final structure, and is the coefficient over √(3kT/m), with the density-of-states mass. It leaves out capture through excited or hydrogen-like states, other vibrations, Auger capture and light, so a real one can be far larger. The carrier is taken to be in its band, though many oxides trap holes by themselves. A host's atom between the sites, with an empty site beside it, has sometimes just swung aside by about 1 Å, with its bonds whole. A small v is a vacancy.", "notes_with_values_in_HSE06_unless_they_name_another_method": ["In this host HSE06 traps a hole with no defect, about 0.11 eV from its band's edge. So a defect binds one only by as much as its level is deeper than that.", "Some of these results are doubtful; see the notes after them."], "band_gap_eV": {"HSE06": 5.72, "DD-r²SCAN": 6.58, "HISS": 6.58, "r²SCAN": 4.59}, "level_above_valence_band_eV": {"HSE06": 5.71, "DD-r²SCAN": 6.29, "HISS": 6.46, "r²SCAN": 4.83}, "distance_between_the_minima_u½Å": {"HSE06": 2.54, "DD-r²SCAN": 2.45, "HISS": 2.01, "r²SCAN": 2.47}, "longest_move_of_an_atom_Å": {"HSE06": 0.15, "DD-r²SCAN": 0.14, "HISS": 0.12, "r²SCAN": 0.16}, "part_of_each_relaxation_energy_from_ions_beyond_the_cell_eV": 0.28, "states": [{"charge": -1, "net_spin_μB": 1, "structure_in_HSE06": "One O lies between the sites, with 1 N at 1.42 Å, 1 Nb at 2.00 Å, 6 O at 2.32 to 2.68 Å and 4 Hf at 2.44 to 2.91 Å. One Nb lies on a 7-fold site of Hf, with 7 O at 2.00 to 2.32 Å and 1 N at 2.09 Å. One N lies on a 3-fold site of O, with 1 O at 1.42 Å, 1 Nb at 2.09 Å and 2 Hf at 2.12 to 2.18 Å. Only an atom's twelve nearest neighbours are counted, and others may be as near as the last.", "relaxation_energy_eV": {"HSE06": 0.88, "DD-r²SCAN": 0.9, "HISS": 0.89, "r²SCAN": 0.77}, "phonon_energy_meV": {"HSE06": 28, "DD-r²SCAN": 29, "HISS": 36, "r²SCAN": 26}, "Huang_Rhys_factor": {"HSE06": 25.0, "DD-r²SCAN": 24.0, "HISS": 20.0, "r²SCAN": 22.0}}, {"charge": -2, "net_spin_μB": 0, "structure_in_HSE06": "One O lies between the sites, with 1 N at 1.42 Å, 1 Nb at 2.02 Å, 6 O at 2.31 to 2.72 Å and 4 Hf at 2.41 to 2.92 Å. One Nb lies on a 7-fold site of Hf, with 7 O at 2.02 to 2.36 Å and 1 N at 2.15 Å. One N lies on a 3-fold site of O, with 1 O at 1.42 Å, 2 Hf at 2.11 to 2.16 Å and 1 Nb at 2.15 Å. Only an atom's twelve nearest neighbours are counted, and others may be as near as the last.", "relaxation_energy_eV": {"HSE06": 0.73, "DD-r²SCAN": 0.77, "HISS": 0.81, "r²SCAN": 0.56}, "phonon_energy_meV": {"HSE06": 26, "DD-r²SCAN": 27, "HISS": 34, "r²SCAN": 23}, "Huang_Rhys_factor": {"HSE06": 21.0, "DD-r²SCAN": 21.0, "HISS": 19.0, "r²SCAN": 16.0}}], "electron_capture": {"reaction": "Nb_Hf–N_i(-1) + e⁻ → Nb_Hf–N_i(-2)", "centre": "repulsive", "energy_released_eV": {"HSE06": 0.01, "DD-r²SCAN": 0.29, "HISS": 0.12, "r²SCAN": -0.24}, "barrier_on_the_curves_eV": {"DD-r²SCAN": 0.09}, "Marcus's_barrier_eV": {"HSE06": 0.19, "DD-r²SCAN": 0.09, "HISS": 0.16, "r²SCAN": 0.31}, "absorbed_light_that_frees_the_carrier_eV": {"HSE06": 0.89, "DD-r²SCAN": 1.19, "HISS": 1.01, "r²SCAN": 0.53}, "direct_multiphonon_cross_section_at_300_K_cm²": {"HSE06": 8e-20, "DD-r²SCAN": 8.3e-18, "HISS": 2.8e-19, "r²SCAN": 2.9e-22}, "its_range_among_the_hybrids_in_decades": 2.0, "in_HSE06": {"coupling_eV_per_u½Å": 0.036, "coupling_taken_at": "Nb_Hf–N_i(-2)", "Sommerfeld_factor_at_300_K": 0.009, "coefficient_at_300_K_cm³_per_s": 7.5e-13, "cross_section_cm²": {"150 K": 2.2e-22, "450 K": 9.8e-19}, "its_activation_energy_near_300_K_eV": 0.18}}, "hole_capture": {"reaction": "Nb_Hf–N_i(-2) + h⁺ → Nb_Hf–N_i(-1)", "centre": "attractive", "energy_released_eV": {"HSE06": 5.71, "DD-r²SCAN": 6.29, "HISS": 6.46, "r²SCAN": 4.83}, "barrier_on_the_curves_eV": {"HSE06": "over 2.5", "DD-r²SCAN": "over 2.5", "HISS": "over 2.5", "r²SCAN": "over 2.5"}, "Marcus's_barrier_eV": {"HSE06": "over 2.5", "DD-r²SCAN": "over 2.5", "HISS": "over 2.5", "r²SCAN": "over 2.5"}, "emitted_light_eV": {"HSE06": 4.83, "DD-r²SCAN": 5.39, "HISS": 5.57, "r²SCAN": 4.05}, "its_width_at_0_K_eV": {"HSE06": 0.48, "DD-r²SCAN": 0.49, "HISS": 0.5, "r²SCAN": 0.46}, "doubts_on_the_cross_section": "In HSE06 the capture releases over three times its relaxation energy, where one vibration gives far too little, and other routes usually take over. An attractive centre often captures much faster through its hydrogen-like states.", "direct_multiphonon_cross_section_at_300_K_cm²": {"HSE06": "under 1e-24", "DD-r²SCAN": "under 1e-24", "HISS": "under 1e-24", "r²SCAN": "under 1e-24"}, "in_HSE06": {"coupling_eV_per_u½Å": 0.0069, "coupling_taken_at": "Nb_Hf–N_i(-2)", "Sommerfeld_factor_at_300_K": 30.0}}, "agreement_between_methods": {"the_level_lies": {"in the gap's upper half": "HSE06, DD-r²SCAN and HISS", "outside the gap": "r²SCAN"}, "the_lower_barrier_on_the_curves_is": {"the electron's": "HSE06, DD-r²SCAN, HISS and r²SCAN"}, "the_electron's_capture_is": {"not inverted": "HSE06, DD-r²SCAN, HISS and r²SCAN"}, "the_hole's_capture_is": {"inverted": "HSE06, DD-r²SCAN, HISS and r²SCAN"}, "range_of_λ_among_the_hybrids_as_percent_of_its_mean": 5}, "atoms_in_HSE06": {"orbital_that_takes_the_carrier": "By Löwdin's projections at x = 0.5 and one k-point, which can make like atoms differ, it has 69% on Nb1 (mostly d) and 7% on Hf5 (mostly d), and 3% on the half of the atoms that is furthest from the defect.", "bonds_and_near_distances_that_change_most_Å_from_-1_to_-2": ["Hf6–O6 2.202 → 2.094", "O3–Nb1 2.129 → 2.208", "O10–Hf5 2.073 → 2.148", "Nb1–N1 2.091 → 2.151", "O9–Hf5 2.258 → 2.313", "O2–Nb1 2.075 → 2.129"], "columns": "atom | place at x = 0, in Å from the defect's middle | move to x = 1, in Å | moments at x = 0 and 1, in μB | Bader charges likewise", "nearest_atoms": ["O1 | 0.25 0.83 -0.32 | 0.04 -0.04 -0.01 | 0.00 0.00 | -0.86 -0.88", "Nb1 | 0.49 -1.15 -0.24 | 0.08 -0.05 0.02 | 0.79 0.00 | 2.44 2.11", "N1 | -0.74 0.33 0.57 | 0.03 0.01 0.00 | 0.02 0.00 | -0.92 -0.94", "O2 | -1.22 -2.31 -0.45 | 0.02 -0.05 -0.01 | 0.02 0.00 | -1.33 -1.34", "Hf1 | -2.52 1.45 0.30 | 0.04 -0.01 0.00 | 0.00 0.00 | 2.72 2.71", "O3 | -0.20 -0.73 -2.21 | 0.03 -0.02 -0.04 | 0.02 0.00 | -1.32 -1.33", "Hf2 | -0.01 0.98 2.52 | 0.00 -0.01 0.00 | 0.01 0.00 | 2.73 2.71", "O4 | 2.18 -0.12 -1.20 | 0.04 0.02 -0.03 | 0.01 0.00 | -1.36 -1.37", "O5 | 1.54 -2.77 -1.36 | -0.01 -0.01 -0.05 | 0.01 0.00 | -1.39 -1.40", "O6 | 1.07 -2.67 1.28 | -0.11 -0.05 0.08 | 0.03 0.00 | -1.39 -1.41", "O7 | 1.60 -0.14 1.53 | 0.03 0.04 0.04 | 0.01 0.00 | -1.38 -1.39", "O8 | 1.57 2.51 -1.37 | -0.01 0.01 0.00 | 0.00 0.00 | -1.39 -1.39", "Hf3 | 0.85 0.96 -2.69 | 0.00 -0.01 0.01 | 0.01 0.00 | 2.77 2.76", "Hf4 | 2.55 1.38 0.29 | -0.01 -0.01 -0.01 | 0.01 0.00 | 2.77 2.77", "Hf5 | 2.64 -3.75 0.29 | -0.07 0.10 0.00 | 0.01 0.00 | 2.77 2.67", "Hf6 | 0.01 -4.19 2.46 | 0.00 -0.02 0.02 | 0.01 0.00 | 2.77 2.75", "O9 | 1.57 -5.33 1.50 | -0.01 -0.01 0.00 | 0.00 0.00 | -1.41 -1.41", "O10 | 4.37 -4.86 0.58 | -0.02 0.03 -0.01 | 0.00 0.00 | -1.36 -1.36"]}, "curves_in_HSE06": {"columns": "x | Q in u½Å | the cell's energy in eV above its own minimum, of Nb_Hf–N_i(-1) | of Nb_Hf–N_i(-2). Brackets mark a point that the curve leaves out, as one charge's electrons are changing their state there or before it, and a dash one that wasn't obtained.", "points": ["-2.07 | -5.25 | 2.603 | –", "-1.52 | -3.87 | 1.403 | (2.279)", "-1.00 | -2.54 | 0.602 | (1.498)", "-0.49 | -1.23 | 0.141 | 0.901", "0.00 | 0.00 | 0.000 | 0.449", "0.25 | 0.63 | 0.037 | 0.264", "0.50 | 1.27 | 0.148 | 0.121", "0.75 | 1.90 | 0.334 | 0.031", "1.00 | 2.54 | 0.594 | 0.000", "1.53 | 3.89 | 1.398 | 0.155", "2.04 | 5.17 | 2.495 | 0.618", "2.54 | 6.43 | 3.913 | 1.416", "3.04 | 7.72 | 5.724 | 2.617"]}, "host_crystal": {"primitive_cell_Å": ["5.1136 0.0000 -0.0068", "0.0000 5.1816 0.0000", "-0.8647 0.0000 5.2237"], "supercell_matrix": [[-1, 2, -1], [1, 2, 1], [2, -1, -1]], "nearest_image_Å": 12.4, "means_over_directions_in_r²SCAN": {"optical_permittivity": 4.55, "static_permittivity": 17.6, "mean_longitudinal_optical_phonon_meV": 83}, "masses_of_one_band_and_valley_in_HSE06": {"electron": {"density_of_states": 1.6, "harmonic_mean": 1.3}, "hole": {"density_of_states": 3.1, "harmonic_mean": 2.7}}}, "notes_on_the_results": {"notes_with_values_in_HSE06_unless_they_name_another_method": ["Nb_Hf–N_i(-1) is never the lowest charge (a negative U), by at least 0.62 eV: 0 and -2 are equal at 3.44 eV from the valence band's edge.", "This Nb_Hf–N_i(-2) lies 2.89 eV above the lowest that was found at that charge, and so is metastable. The level between the two charges' lowest states is at 2.81 eV from the valence band's edge.", "The search for starts, in HSE06 or r²SCAN, met a state a little under its own lowest Nb_Hf–N_i(-2), at this charge or another, in which the host had rearranged further or another defect had formed. That state wasn't taken as a start.", "At its own structure Nb_Hf–N_i(-2) has a lower electronic state than the one whose values are given: by 0.04 eV in HISS (net spin 0 μB).", "At the other charge's structure Nb_Hf–N_i(-2) has a lower electronic state than the one whose values are given: by 0.15 eV in HSE06 (net spin 0 μB), 0.16 eV in DD-r²SCAN (net spin 0 μB), 0.08 eV in HISS (net spin 0 μB) and 0.18 eV in r²SCAN (net spin 0 μB).", "In r²SCAN the level lies outside the gap, so one of the two charges would give up its carrier to a band."]}, "run_times": ["HSE06 relaxation and search for lower electronic states in our DFT code, 4 runs (145 atoms): 32 to 63 s each on one H100.", "HSE06 in our DFT code: both charges' relaxations, the points of both curves, and the searches for lower electronic states (145 atoms): 278 s on one H100.", "HSE06 relaxation of the perfect supercell, and band edges in the primitive cell, in our DFT code (144 atoms): 19 s on one H200.", "HSE06 electron–phonon couplings with the band edges in our DFT code (145 atoms): 75 s on one H100.", "DD-r²SCAN in our DFT code: both charges' relaxations, the points of both curves, and the searches for lower electronic states (145 atoms): 388 s on one H100.", "DD-r²SCAN relaxation of the perfect supercell, and band edges in the primitive cell, in our DFT code (144 atoms): 17 s on one H200.", "HISS in our DFT code: both charges' relaxations, the points of both curves, and the searches for lower electronic states (145 atoms): 712 s on one H100.", "HISS relaxation of the perfect supercell, and band edges in the primitive cell, in our DFT code (144 atoms): 49 s on one H200.", "r²SCAN in our DFT code: both charges' relaxations, the points of both curves, and the searches for lower electronic states (145 atoms): 1,455 s on 32 vCPUs (AMD EPYC 9755).", "r²SCAN relaxation of the perfect supercell, and band edges in the primitive cell, in our DFT code (144 atoms): 20 s on 32 vCPUs (AMD EPYC)."]}